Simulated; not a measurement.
{"material": "A free film of wurtzite (P6₃mc) GaN with (11-20) faces, 10 layers of cations thick, at -2% biaxial strain, bare", "series": ["A free film of wurtzite (P6₃mc) GaN with (11-20) faces, 10 layers of cations thick, bare. What changes is the strain.", "A free film of a compound in the phase wurtzite (P6₃mc) with (11-20) faces, 10 layers of cations thick, at -2% biaxial strain, bare. What changes is the compound."], "method": "Plane-wave PAW DFT in VASP 6.6.1, with static nuclei and a 600 eV cutoff, on a neutral periodic film of Ga20N20 with 14 Å of vacuum and a dipole correction. It was cut from the crystal's r²SCAN+rVV10 structure (indexed on a cell of 3.185, 3.185 and 5.188 Å at 90.0°, 90.0° and 120.0°), with a face of 5.085 × 5.406 Å at 90.0°. Energies are on a 2×3 k-mesh that is shifted off Γ. Levels are on a 4×4 one with Γ, which can miss a band's edge, and so are HSE06's energies, as differences from r²SCAN+rVV10's. One-shot HSE06 is HSE06's energy and levels on r²SCAN+rVV10's orbitals, without self-consistency. There is no vibrational energy, substrate or electrode. The learned potential PET-MAD, with an electrostatic term of ours, relaxed 178 arrangements of a face on 1 cut between the layers of cations, with the inside held, and then 10 whole films. With its steps, r²SCAN+rVV10 relaxed 1 structure. No larger cell was searched, and no other phase unless the film fell into it. Every atom was free, with no symmetry. The other functionals' values are single points on that structure and on its crystal's. By our own marks, a film keeps its phase if at most a twentieth of its middle layers' bonds break, as few are new, and as vectors they lie within 0.28 Å of the crystal's on average. A bond that moves by over 1.2 Å counts as broken.", "known_errors": ["r²SCAN+rVV10's bare surface energies, as means over Wulff shapes, against 17 measured on oxides, nearly all by calorimetry on powders: 28% off on average (our mark is 25%), and 7 are too large in size; the changes between them are 79% off (mark 50%), and 37 of 49 go the right way. This missed our marks. The measurements disagree too: monoclinic ZrO2 has 3.45 J/m² by its heat of solution (Radha et al., 2009), and 1.93 by that of adsorbing water (Drazin and Castro, 2015).", "r²SCAN+rVV10's shifts of the outer atoms, against 18 from diffraction on TiO2, Al2O3, MgO and ZnO: 64% off on average (our mark is 40%), and 12 are too large in size; 16 of 18 have the right sign. This missed our marks.", "The crystals' ionisation energies in HSE06, one-shot or self-consistent, against 9 from photoemission on oxides and GaN: 7% off on average (our mark is 10%), and 3 are too large in size; the changes between them are 71% off (mark 50%), and 24 of 27 go the right way. This missed our marks.", "A search with twice the effort, from another seed, found a lower form, by over 0.02 J/m², in 0 of 40 bare films that keep their phase. The largest gain was 0.00 J/m², or 0% of their mean surface energy.", "The records give the forms so found, but a film with no such start may have missed as much.", "In PBEsol, Quantum ESPRESSO's energies for each area differ from VASP's by 1.1% on average, in 82 of our bare films.", "On average over the 22 of our bare GaN films that had both, one-shot HSE06 differs from self-consistent HSE06 by 0.2% in the energy for each area, +0.15 eV (+2.4%) in the ionisation energy and -0.00 eV (-0.1%) in the gap."], "thickness_at_the_crystal's_density_nm": 1.62, "r²SCAN+rVV10_phase": "Of the 48 bonds that its middle has as cut, it has broken 0, and it has made 0 new. As vectors they lie 0.01 Å from the crystal's. The coordination there is 4.0. So it keeps its phase.", "energies": {"about": "The film's energy over that of its crystal under the same strain, for the area of its two faces, so it's their mean.", "surface_energy_J_per_m2": {"r²SCAN+rVV10": 2.293, "r²SCAN": 2.057, "PBEsol": 1.958, "LDA": 2.157, "one-shot HSE06": 1.975, "spread_as_percent_of_the_main_value": 15}, "the_compound's_usual_phase": "wurtzite (P6₃mc)", "the_film's_energy_over_that_phase's_crystal_meV_per_cation": {"r²SCAN+rVV10": 414.6, "r²SCAN": 379.4, "PBEsol": 356.4, "LDA": 373.3, "one-shot HSE06": 360.3}, "its_own_crystal's_part_of_that_meV_per_cation": {"r²SCAN+rVV10": 21.2, "r²SCAN": 26.6, "PBEsol": 20.5, "LDA": 3.3, "one-shot HSE06": 21.5}}, "r²SCAN+rVV10_stress": {"about": "The film's stress beyond its crystal's, as the mean of its two faces. It's positive where a face would shrink, and x is along the cell's first axis.", "surface_stress_N_per_m": {"xx": -0.07, "yy": 0.2, "xy": 0.0}, "the_crystal's_own_GPa": {"xx": -8.76, "yy": -7.4, "xy": 0.0}}, "r²SCAN+rVV10_polarisation": {"cations'_mean_shift_against_the_anions_along_x_y_and_the_normal_A": {"in_the_crystal": [0.611, 0.0, 0.0], "in_the_film's_middle": [0.611, 0.0, 0.0]}, "about_that_shift": "The film's is the crystal's, plus the mean change in each middle cation's offset from the centre of the 5 anions that are its nearest in the unstrained crystal.", "that_shift_in_the_middle_along_the_crystal's_as_percent_of_it": 100}, "levels_eV": {"the_top's_vacuum_over_the_bottom's": {"r²SCAN+rVV10": 0.0, "r²SCAN": 0.0, "PBEsol": 0.0, "LDA": 0.0}, "about_the_edges": "Against the vacuum beside each face. The film's own edges are its last filled and first empty levels, wherever in the film they lie. The crystal's edges are those of the bulk, placed by the mean potential at the middle layers' cations, so they leave out surface states and confinement.", "the_film's_own_edges": {"r²SCAN+rVV10": {"top": {"ionisation_energy": 6.0, "electron_affinity": 3.81}, "bottom": {"ionisation_energy": 6.01, "electron_affinity": 3.81}, "gap": 2.2}, "one-shot HSE06": {"top": {"ionisation_energy": 6.57, "electron_affinity": 3.48}, "bottom": {"ionisation_energy": 6.57, "electron_affinity": 3.49}, "gap": 3.08}}, "the_crystal's_edges": {"r²SCAN+rVV10": {"top": {"ionisation_energy": 5.96, "electron_affinity": 3.55}, "bottom": {"ionisation_energy": 5.97, "electron_affinity": 3.55}, "gap": 2.42}, "one-shot HSE06": {"top": {"ionisation_energy": 6.52, "electron_affinity": 3.21}, "bottom": {"ionisation_energy": 6.52, "electron_affinity": 3.21}, "gap": 3.31}}}, "r²SCAN+rVV10_structure": {"about": "Coordinations are Hoppe's effective ones, with their weighted bond lengths. An anion's charge is Bader's, with its hydrogens'. A face's anions are those down to 1.2 Å under its outer layer of cations.", "space_group_within_0.05_A": "Pca2_1", "its_cut_leaves_two_like_faces": true, "the_crystal": {"coordination": 4.0, "bond_A": 1.933, "bader_charge_e": 1.63, "anions": ["2 N on 4 cations at 1.93 Å, -1.63 e"]}, "layers_of_cations_from_the_top": {"coordination": [3.0, 4.0, 4.0, 4.0, 4.0, 4.0, 4.0, 4.0, 4.0, 3.0], "bond_A": [1.866, 1.932, 1.936, 1.932, 1.932, 1.932, 1.932, 1.936, 1.932, 1.866], "bader_charge_e": [1.52, 1.62, 1.63, 1.63, 1.63, 1.63, 1.63, 1.63, 1.62, 1.52]}, "spacings_between_them_A": [1.387, 1.674, 1.596, 1.621, 1.609, 1.621, 1.596, 1.675, 1.387], "their_changes_from_the_crystal's_percent": [-14.1, 3.7, -1.2, 0.4, -0.4, 0.4, -1.2, 3.7, -14.1], "each_face's_anions_and_any_foreign_ones_inside": {"top": ["2 N on 3 cations at 1.87 Å, -1.53 e"], "bottom": ["2 N on 3 cations at 1.87 Å, -1.53 e"]}, "cell_A": [[5.085, 0.0, 0.0], [0.0, 5.406, 0.0], [0.0, 0.0, 28.6]], "fractional_positions": {"N": "0.8824 0.1785 0.7554; 0.3824 0.8257 0.7554; 0.3812 0.3317 0.6977; 0.8812 0.6727 0.6977; 0.8832 0.1742 0.6413; 0.3831 0.8302 0.6413; 0.3822 0.3317 0.5845; 0.8822 0.6727 0.5845; 0.8825 0.1728 0.5283; 0.3825 0.8316 0.5282; 0.3826 0.3316 0.4717; 0.8826 0.6728 0.4717; 0.8825 0.1726 0.4155; 0.3825 0.8317 0.4154; 0.3835 0.3301 0.3587; 0.8835 0.6742 0.3587; 0.8816 0.1726 0.3023; 0.3816 0.8316 0.3023; 0.3828 0.3256 0.2446; 0.8828 0.6784 0.2446", "Ga": "0.5264 0.1388 0.7477; 0.0264 0.8654 0.7477; 0.0017 0.3368 0.6992; 0.5017 0.6676 0.6992; 0.5031 0.1689 0.6406; 0.0031 0.8356 0.6406; 0.0023 0.3346 0.5848; 0.5023 0.6699 0.5848; 0.5028 0.1696 0.5281; 0.0028 0.8348 0.5281; 0.0029 0.3348 0.4719; 0.5029 0.6696 0.4719; 0.5026 0.1698 0.4152; 0.0026 0.8345 0.4152; 0.0035 0.3355 0.3594; 0.5036 0.6688 0.3594; 0.5021 0.1675 0.3008; 0.0021 0.8367 0.3008; 0.0268 0.3653 0.2523; 0.5268 0.6387 0.2523"}}, "run_times": ["a crystal's r²SCAN+rVV10 relaxation in VASP, with steps from PET-MAD, 2 runs (4 atoms): 391 to 442 s each on 8 vCPUs (AMD EPYC).", "a search of the faces with the learned potential PET-MAD, 2 runs (40 atoms): 85 to 118 s each on 16 vCPUs (AMD EPYC, Intel Xeon).", "a film's r²SCAN+rVV10 relaxation in VASP, with steps from PET-MAD (40 atoms): 747 s on 16 vCPUs (AMD EPYC).", "a film's single points in VASP, in r²SCAN+rVV10, r²SCAN, PBEsol and the LDA, with Bader's charges by critic2 (40 atoms): 1,069 s on 16 vCPUs (AMD EPYC).", "a film's one-shot HSE06 single point in VASP, after one in r²SCAN+rVV10 (40 atoms): 2,787 s on 16 vCPUs (Intel Xeon).", "a crystal's single points in VASP, in r²SCAN+rVV10, r²SCAN, PBEsol and the LDA, with Bader's charges by critic2, 3 runs (4 atoms): 185 to 286 s each on 8 vCPUs (AMD EPYC, Intel Xeon).", "a crystal's one-shot HSE06 single point in VASP, after one in r²SCAN+rVV10, 3 runs (4 atoms): 320 to 599 s each on 8 vCPUs (AMD EPYC, Intel Xeon)."]}